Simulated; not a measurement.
{"formula": "FeSeS", "space_group": "P2_13", "property": "elastic stiffness", "method": {"name": "r²SCAN, from the stresses under strains of about 1% with the atoms relaxed, at 0 K", "program": "dft", "known_error": "In our tests of r²SCAN on semiconductors and insulators without moments, the bulk modulus was typically 6% from the measured one (167 crystals), and the shear modulus 4%, mostly too high (57)."}, "notes": ["The constants are the independent ones, in Voigt's notation.", "The first three moduli are a polycrystal's, as Hill's means of Reuss's and Voigt's bounds, and they give the sound speeds and the Debye temperature. The hydrostatic bulk modulus is a single crystal's, in the limit of zero pressure. The minimum conductivity is Cahill's estimate of what vibrations alone would carry in the same solid fully disordered, at high temperature, and isn't the crystal's.", "An elastically stable crystal can still have unstable vibrations."], "values": {"bulk_modulus_GPa": 138, "shear_modulus_GPa": 123, "young_modulus_GPa": 285, "poisson_ratio": 0.16, "elastically_stable": true, "elastic_constants_GPa": {"C11": 351, "C12": 31.6, "C44": 104}, "density_g_per_cm3": 6.35, "hydrostatic_bulk_modulus_GPa": 138, "bulk_modulus_bounds_GPa": [138, 138], "shear_modulus_bounds_GPa": [121, 126], "universal_anisotropy_index": 0.23, "bulk_over_shear_modulus": 1.12, "young_moduli_along_x_y_z_GPa": [346, 346, 346], "linear_compressibilities_along_x_y_z_per_TPa": [2.41, 2.41, 2.41], "longitudinal_sound_speed_km_per_s": 6.9, "transverse_sound_speed_km_per_s": 4.41, "mean_sound_speed_km_per_s": 4.85, "debye_temperature_K": 591, "minimum_lattice_thermal_conductivity_W_per_m_K": 1.5}, "structure": {"cell": {"a": 5.589}, "sites": [["Fe", "4a", 0.2589, 0.2589, 0.2589], ["Se", "4a", 0.629, 0.629, 0.629], ["S", "4a", 0.8677, 0.8677, 0.8677]], "relaxed_in": "r²SCAN", "starting_structure": "a calculated one from the Open Quantum Materials Database"}, "ground_state": {"method": "r²SCAN", "program": "dft", "energy_above_hull_meV_per_atom": 52, "magnetic_order": "none"}, "notes_on_the_results": {"notes": ["The remaining notes are on the crystal's structure and ground state.", "Another structure of this formula, one from Alexandria in space group P2_1/c, lies 25 meV per atom below the crystal.", "At its size, the gap in r²SCAN is typically 20 to 40% too narrow, by our tests, and can be under half the real one."]}, "run_times": {"this_property": ["r²SCAN relaxation in a fixed cell for the elastic constants, 2 runs (12 atoms, 432 k-points, 4 steps): 23 to 61 s each on 16 vCPUs."]}}